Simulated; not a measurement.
{"subject": "Diffusion of one Nb adatom at an A step (with a square microfacet) of Ti(0001)", "series": ["Adatoms at an A step (with a square microfacet) of Ti(0001), in which the adatom changes", "Nb adatoms at an A step (with a square microfacet) of metals' close-packed faces, in which the substrate's metal changes"], "substrate": "The cell has Ti₁₀₈ and one adatom, in 8.70 × 20.62 Å at 90°, and is 25.1 Å high. It was cut from the hcp crystal (a = 2.901 Å in PBEsol, and r²SCAN+rVV10's c/a of 1.580), with close-packed rows along x, and its lowest 54 atoms are held. The slab is the vicinal (1 0 -1 8) face, whose straight steps have no kinks and lie only four or five rows apart. In PBEsol the slab's moments of over 0.3 μB are of both signs. The clean slab was relaxed in each semilocal method, also from one random shake, which found nothing lower by over 0.02 eV. No other reconstruction was tried, whatever the real face does.", "method": {"PBEsol": "Plane-wave PAW in the DFT code, with a cutoff of 420 eV (the middle of a smooth one), 4 × 2 k-points shifted off Γ, Gaussian smearing of 0.15 eV extrapolated to zero, and a dipole correction. Spin is collinear, with a free moment. Each site and saddle is converged to 0.03 eV/Å on DFT's own forces, and each saddle's DFT curvature along its path is negative or nearly zero, unless a doubt says otherwise. Forces had an SCF tolerance of 1e-6 eV an atom, which is looser than the default. Each energy had the default, and the program's search for lower electronic states. In a magnetic slab that search keeps the order of the slab's moments.", "r²SCAN+rVV10": "Converged in the same way at its own lattice constant (+0.9%), with a cutoff of 450 eV. PBEsol's points didn't give its barriers, so it had a search of its own, from those paths.", "RPBE": "Converged in the same way at its own lattice constant (+2.3%), with a cutoff of 420 eV. PBEsol's points didn't give its barriers, so it had a search of its own, from those paths.", "search": "The learned potential PET-MAD-S v1.6.0, corrected to this case's 60 PBEsol points, proposed the structures. From 20 unlike places it found 5 sites and traced 6 paths between sites. Exchange with the surface's atoms isn't covered. Every energy here is DFT's, but which sites a saddle joins, and the stability of each point in other directions, rest on that corrected potential.", "left_out": "The energies have no zero-point or thermal part, and no spin–orbit coupling. The cell is neutral, and the surface has no defects but those named."}, "known_errors": ["Against 5 measured barriers along steps, r²SCAN+rVV10's median error is 35% (0.27 eV), and against 10 measured Ehrlich–Schwoebel barriers it is 0.15 eV (120% of their mean size), with 0.68 eV the worst. PBEsol's are 39% and 136%, and RPBE's 30% and 98%. Always guessing the median measured value would err by 18% and 0.05 eV (44%), so both miss our marks. It was noticed afterwards that one measured descent probably counts from a trap at the step's brink. Counted so, r²SCAN+rVV10's median error falls to 0.10 eV (85%), which still misses. Real steps have kinks, at which descent can be easier. On flat faces, mostly of metals, r²SCAN+rVV10's barriers have a median error of 26% against 87 measurements, which misses our mark of 20%.", "Against 26 measured adsorption energies of metal atoms, nearly all on metals, r²SCAN+rVV10's median error is 26% (0.53 eV; always guessing the measured median gives 15%), and it binds too strongly in 21. That misses our mark of 10%.", "A harder search from other starts, begun on another potential, was made for 7 random cases of this sort (1 slower one had not ended, and may do worse). It changed none of 27 barriers by over 0.03 eV, and 1 more had a value in only one of the searches. Rearranged structures are only met by chance, and it met one over 0.1 eV below the usual search's lowest in none of those cases.", "In 4 random cases at steps, one more layer with a finer k-mesh and more vacuum changed barriers by a mean of 0.02 eV (4% of their mean size) and at most 0.05 eV, and adsorption energies by a mean of 0.01 eV (1% or less of their mean size) and at most 0.01 eV. It changed one case's Ehrlich–Schwoebel barriers by more, from +0.09 to -0.06 eV by a hop, and from -0.07 to -0.16 by exchange. Wider terraces weren't tried. "], "meanings": "An adsorption energy is from the clean slab and the free atom, and is negative where the atom binds. The terrace's hop runs along the step, between the first and second rows behind the edge's own. A barrier for descending counts from the lowest site at the brink, or from the terrace's if the brink has none. An Ehrlich–Schwoebel barrier is the descent's saddle less that of the terrace's hop. In an exchange the adatom takes the place of an atom of the edge, and pushes it out to the step's foot. Exchange on the terrace and along the foot isn't covered, though on some (100) faces it is the terrace's easier move.", "doubts": ["Some of these results are doubtful; see the notes after them."], "energies_eV": {"barrier for hopping on the terrace": {"PBEsol": 0.058, "RPBE": 0.021}, "barrier for hopping along the step's foot": {"PBEsol": 0.304, "r²SCAN+rVV10": 0.5, "RPBE": 0.423}, "barrier for descending by a hop": {"r²SCAN+rVV10": 1.74}, "barrier for descending by exchange": {"r²SCAN+rVV10": 0.455, "RPBE": 0.256}, "Ehrlich–Schwoebel barrier, by exchange": {"RPBE": 0.094}, "energy at the step's foot, from the terrace": {"PBEsol": -0.81, "RPBE": -0.797}, "adsorption energy at the step's foot": {"PBEsol": -6.832, "r²SCAN+rVV10": -5.874, "RPBE": -5.614}, "adsorption energy in the rearranged structure": {"PBEsol": -7.014}}, "not_found": ["r²SCAN+rVV10 has no barrier for hopping on the terrace, as its search found no stable site or no path for that.", "PBEsol has no barrier for descending by a hop, as the paths that were tried lead down into a rearranged structure."], "agreement_between_methods": ["The barrier for hopping along the step's foot spans 0.196 eV among these 3 methods, or 48% of their mean size.", "The adsorption energy at the step's foot spans 1.218 eV among these 3 methods, or 20% of their mean size.", "Of descent by a hop and descent by exchange, descent by exchange is lower in r²SCAN+rVV10 and RPBE.", "They agree on the sign of each energy that more than one of them gives."], "sites_and_saddles_in_PBEsol": {"terrace site": {"nearest_neighbours_A": "1 Ti at 2.23", "distance_beyond_the_edge's_row_A": -4.85, "height_over_the_edge's_row_A": 1.84, "most_displaced_atom_of_the_slab": "Ti, by 0.41 Å", "adatom's_Hirshfeld_moment_muB_along_the_top_layer's": 0.73, "change_in_the_work_function_eV": -0.12, "atoms_around_the_adatom_A": "Nb 0.00 0.00 0.00; Ti -0.64 0.30 -2.12; Ti 2.19 0.22 -1.68; Ti 0.81 2.59 -1.10; Ti 0.82 -2.12 -2.06; Ti -1.91 2.63 -1.06; Ti -2.04 -2.25 -2.08; Ti -3.45 0.15 -1.63"}, "saddle on the terrace": {"energy_over_the_terrace_site_eV": 0.058, "nearest_neighbours_A": "2 Ti at 2.45, 1 Ti at 2.93", "distance_beyond_the_edge's_row_A": -4.92, "height_over_the_edge's_row_A": 1.9, "most_displaced_atom_of_the_slab": "Ti, by 0.22 Å", "adatom's_Hirshfeld_moment_muB_along_the_top_layer's": 1.19, "change_in_the_work_function_eV": -0.13, "adatom's_rough_share_of_the_motion_along_the_path": 0.77, "atoms_around_the_adatom_A": "Nb 0.00 0.00 0.00; Ti 1.44 0.36 -1.94; Ti -1.47 0.36 -1.93; Ti -0.01 2.70 -1.14; Ti -0.01 -2.05 -2.12; Ti 2.82 2.84 -1.16; Ti -0.01 0.00 -4.19; Ti -2.85 2.84 -1.16"}, "site at the step's foot": {"energy_over_the_terrace_site_eV": -0.81, "nearest_neighbours_A": "3 Ti at 2.62, 2 Ti at 2.69", "distance_beyond_the_edge's_row_A": 2.46, "height_over_the_edge's_row_A": -0.22, "most_displaced_atom_of_the_slab": "Ti, by 0.22 Å", "adatom's_Hirshfeld_moment_muB_along_the_top_layer's": -0.01, "change_in_the_work_function_eV": 0.0, "atoms_around_the_adatom_A": "Nb 0.00 0.00 0.00; Ti 1.55 -0.22 -2.09; Ti -1.55 -0.22 -2.10; Ti 0.01 2.11 -1.55; Ti 1.46 -2.24 -0.27; Ti -1.45 -2.24 -0.27; Ti 0.00 -2.57 -2.53; Ti -2.91 2.19 -1.37; Ti 2.93 2.19 -1.37"}, "saddle along the step's foot": {"energy_over_the_terrace_site_eV": -0.506, "nearest_neighbours_A": "1 Ti at 2.45, 1 Ti at 2.58, 2 Ti at 2.71", "distance_beyond_the_edge's_row_A": 2.82, "height_over_the_edge's_row_A": -0.34, "most_displaced_atom_of_the_slab": "Ti, by 0.36 Å", "adatom's_Hirshfeld_moment_muB_along_the_top_layer's": 0.01, "change_in_the_work_function_eV": -0.01, "adatom's_rough_share_of_the_motion_along_the_path": 0.83, "atoms_around_the_adatom_A": "Nb 0.00 0.00 0.00; Ti 0.00 -0.64 -2.37; Ti -0.01 -2.53 -0.49; Ti 1.40 1.81 -1.44; Ti -1.40 1.81 -1.44; Ti 2.72 -0.66 -1.84; Ti -2.72 -0.66 -1.84; Ti 2.86 -2.79 -0.19; Ti -2.87 -2.79 -0.19"}, "rearranged structure": {"energy_over_the_terrace_site_eV": -0.991, "nearest_neighbours_A": "1 Ti at 2.62, 1 Ti at 2.63, 1 Ti at 2.67, 2 Ti at 2.75, 1 Ti at 2.98, 1 Ti at 3.03, 1 Ti at 3.06", "distance_beyond_the_edge's_row_A": 0.24, "height_over_the_edge's_row_A": -0.23, "most_displaced_atom_of_the_slab": "Ti, by 3.02 Å, with its neighbours 1 Ti at 2.65, 1 Ti at 2.66, 1 Ti at 2.68, 1 Nb at 2.75, 1 Ti at 3.09 Å", "adatom's_Hirshfeld_moment_muB_along_the_top_layer's": 0.0, "change_in_the_work_function_eV": -0.06, "atoms_around_the_adatom_A": "Nb 0.00 0.00 0.00; Ti -0.23 2.07 -1.58; Ti 1.40 -0.67 -2.12; Ti -1.62 -0.53 -2.05; Ti 1.11 2.42 0.69; Ti 2.74 -0.17 0.24; Ti -2.97 -0.21 0.26; Ti 1.38 -2.68 -0.28; Ti -1.58 -2.60 -0.29; Ti 2.58 1.86 -1.48; Ti -3.11 1.90 -1.52; Ti -0.11 -3.07 -2.55"}}, "clean_surface": {"work_function_eV": {"PBEsol": 4.03, "r²SCAN+rVV10": 3.87, "RPBE": 3.72}, "largest_Hirshfeld_moment_of_an_atom_muB": {"PBEsol": 0.54, "r²SCAN+rVV10": 1.8, "RPBE": 1.23}}, "free_atom": {"moment_muB": {"PBEsol": 5.0, "r²SCAN+rVV10": 5.0, "RPBE": 5.0}, "has_fractional_occupations_in": ["PBEsol"]}, "notes_on_the_results": {"doubts": ["r²SCAN+rVV10 converged on a lower minimum than the one given, which the search's last paths don't include, so it may have missed a lower site.", "The search met a structure in which the atom has gone beneath the surface, or displaced or reacted with its atoms, and which is 0.18 eV lower in PBEsol and 0.13 eV lower in r²SCAN+rVV10. So any barriers are those of a metastable adatom, and the barrier to that structure, which wasn't calculated, may be lower.", "In PBEsol and r²SCAN+rVV10 a path between sites leads down into a rearranged structure, on the corrected potential. It wasn't counted as a hop, so the atom may well sink or react before it hops, and no rates are given.", "For the terrace site and saddle along the step's foot, the program warned in PBEsol that it couldn't confirm the electronic state as the lowest.", "For the rearranged structure, the program warned in r²SCAN+rVV10 of reoriented spins."]}, "run_times": ["r²SCAN+rVV10 relaxation of a bulk metal in the DFT code (2 atoms): 12 s on 8 vCPUs (AMD EPYC).", "r²SCAN+rVV10 relaxation of a clean slab (108 atoms): 258 s on one H100.", "PBEsol relaxation of a bulk metal in the DFT code (2 atoms): 9 s on 8 vCPUs (AMD EPYC).", "PBEsol relaxation of a clean slab (108 atoms): 36 s on one H100.", "PBEsol relaxation of a clean slab (108 atoms): 3,318 s on 16 vCPUs (Intel Xeon 6975P-C).", "search for sites and paths on the learned potential PET-MAD-S v1.6.0 (109 atoms): 709 s on 8 vCPUs (AMD EPYC).", "PBEsol single points that steer the search in the DFT code, 11 runs (109 atoms): 73 to 151 s each on one H100.", "search for sites and paths on the learned potential PET-MAD-S v1.6.0, corrected to the DFT points so far, 23 runs (109 atoms): 508 to 4,836 s each on 8 vCPUs (AMD EPYC, Intel Xeon).", "PBEsol points that settle a minimum, and its search for lower states, in the DFT code, 4 runs (109 atoms): 109 to 156 s each on one H100.", "PBEsol points that settle a saddle, and its search for lower states, in the DFT code, 5 runs (109 atoms): 126 to 237 s each on one H100.", "PBEsol single point of a clean slab, with the search for lower states, in the DFT code (108 atoms): 70 s on one H100.", "PBEsol states of a free atom in the DFT code (1 atoms): 28 s on 8 vCPUs (AMD EPYC).", "PBEsol single points for the adatom's vibrations in the DFT code, 4 runs (109 atoms): 65 to 90 s each on one H100.", "r²SCAN+rVV10 single point of a clean slab, with the search for lower states, in the DFT code (108 atoms): 91 s on one H100.", "r²SCAN+rVV10 states of a free atom in the DFT code (1 atoms): 89 s on 8 vCPUs (AMD EPYC).", "r²SCAN+rVV10 points that settle a minimum, and its search for lower states, in the DFT code, 6 runs (109 atoms): 186 to 303 s each on one H100.", "r²SCAN+rVV10 points that settle a saddle, and its search for lower states, in the DFT code, 16 runs (109 atoms): 125 to 324 s each on one H100.", "r²SCAN+rVV10 single points that steer the search in the DFT code, 25 runs (109 atoms): 42 to 219 s each on one H100.", "RPBE relaxation of a bulk metal in the DFT code (2 atoms): 9 s on 8 vCPUs (AMD EPYC).", "RPBE relaxation of a clean slab, 2 runs (108 atoms): 24 to 63 s each on one H100.", "RPBE single point of a clean slab, with the search for lower states, in the DFT code (108 atoms): 40 s on one H100.", "RPBE states of a free atom in the DFT code (1 atoms): 17 s on 8 vCPUs (AMD EPYC).", "RPBE points that settle a minimum, and its search for lower states, in the DFT code, 6 runs (109 atoms): 71 to 145 s each on one H100.", "RPBE points that settle a saddle, and its search for lower states, in the DFT code, 10 runs (109 atoms): 87 to 217 s each on one H100.", "RPBE single points that steer the search in the DFT code, 7 runs (109 atoms): 31 to 67 s each on one H100."]}